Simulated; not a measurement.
{"formula": "ZnSb", "space_group": "Pbca", "property": "sound speeds, the Debye temperature, and rough estimates of the thermal conductivity", "method": {"name": "Christoffel's equation for sound, starting from the crystal as relaxed in AM05", "program": "VASP 6.6.1", "run_in": "AM05", "by_quantity": ["Debye temperature, longitudinal speed of sound, transverse speed of sound: AM05, from the elastic constants"], "in_general": "The elastic constants, from strained cells in the ground state's own method, give the speeds and the Debye temperature. Cahill's model gives the conductivity of a glass, and Slack's formula a rough one for the crystal, with no scattering calculated and the anharmonicity guessed from Poisson's ratio. In our test on 51 measured crystals, with r²SCAN's elastic constants, Slack's was typically off by a factor of 2.6, either way. The ground state's own program gives the stresses. Our own scripts fit the elastic constants to them, and apply the published formulas."}, "structure": {"cell": {"a": 6.163, "b": 7.693, "c": 8.083}, "sites": [["Zn", "8c", 0.0397, 0.1049, 0.1268], ["Sb", "8c", 0.1426, 0.5839, 0.8901]], "relaxed_in": "AM05", "starting_structure": "a measured one from the Crystallography Open Database"}, "values": {"longitudinal_sound_speed_of_a_polycrystal_in_km/s": 3.83, "shear_sound_speed_of_a_polycrystal_in_km/s": 2.2, "Debye_mean_of_the_sound_speeds_in_km/s": 2.44, "highest_sound_speed_in_any_direction_in_km/s": 4.03, "lowest_sound_speed_in_any_direction_in_km/s": 1.76, "acoustic_impedance_of_a_polycrystal_in_MRayl": 24.9, "Debye_temperature_from_the_elastic_constants_in_K": 252, "least_lattice_thermal_conductivity_at_300_K_by_Cahill's_model_in_W/(m_K)": 0.53, "lattice_thermal_conductivity_at_300_K_by_Slack's_formula_in_W/(m_K)": 3.1}, "notes_on_the_results": {"notes": ["Sound, from the elastic constants by VASP's AM05: in a polycrystal 3.83 km/s lengthwise and 2.20 in shear, from a bulk modulus of 53.5 GPa, a shear modulus of 31.4 GPa and a density of 6.49 g/cm³. Its acoustic impedance is 24.9 MRayl.", "The three waves' speeds in km/s are 3.81, 2.54 and 2.27 along a; 4.01, 2.27 and 1.76 along b; 3.82, 2.54 and 1.76 along c. Over all directions they range from 1.76 to 4.03.", "Debye temperature: 252 K, from a mean speed of 2.44 km/s, which is over the single crystal's directions and weights the slowest waves most.", "Cahill's model gives 0.53 W/(m K) at 300 K for the conductivity that its lattice would have as a glass, which is roughly the least that it could have.", "Slack's formula gives 3.1 W/(m K) at 300 K, for 16 atoms in the primitive cell and a Grüneisen parameter of 1.52, which is only guessed from Poisson's ratio, 0.25. No scattering of phonons was calculated."]}, "run_times": {"this_calculation": ["The learned potential PET-OMat, finite-difference Hessian to precondition DFT's relaxation, 6 runs (16 atoms): 9 to 13 s each on 4 vCPUs (Intel Xeon), summing to 62 s.", "VASP, AM05 relaxation in a fixed cell for the elastic constants, 6 runs (16 atoms, 560 k-points): from 29 min (4 steps) to 1.8 h (6 steps) on 32 vCPUs, summing to 5.1 h.", "Together these used 165 vCPU-hours."]}}